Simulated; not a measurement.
{"formula": "LaCuGe2", "space_group": "Cmcm", "property": "Bader charges", "method": {"name": "r²SCAN, with Bader's analysis of the density", "program": "our DFT code", "known_error": "In our tests on over 100 crystals, our DFT code's and VASP's mean charges of an element differed by 0.01 e in the median, and by about 0.3 e at most, in perchlorates, where our DFT code's match a calculation with all the electrons."}, "notes": ["Sites are numbered by element in the order of the structure's list, and are given only where an element's atoms differ by 0.05 e or more.", "A Bader charge is not an oxidation state: in a salt it's usually smaller, and in an alloy it also counts how the atoms share the space.", "Our own script averages the atoms' charges, and gives any maximum of the density on a bond between two like atoms of a non-metal or metalloid to those atoms.", "Electrons between the atoms, as in an electride, count as an atom's unless the density has a maximum there."], "values": {"mean_charges_e": {"La": 1.52, "Cu": -0.28, "Ge": -0.62}, "charges_of_unlike_sites_e": {"Ge1": -0.81, "Ge2": -0.43}, "mean_basin_volumes_Å3": {"La": 22.3, "Cu": 14.7, "Ge": 21.8}}, "structure": {"cell": {"a": 4.398, "b": 17.166, "c": 4.267}, "sites": [["La", "4c", 0, 0.1068, 0.25], ["Cu", "4c", 0, 0.3211, 0.25], ["Ge", "4c", 0, 0.4603, 0.25], ["Ge", "4c", 0, 0.751, 0.25]], "relaxed_in": "r²SCAN", "starting_structure": "a calculated one from the Materials Project"}, "ground_state": {"method": "r²SCAN", "program": "our DFT code", "energy_above_hull_meV_per_atom": 0, "magnetic_order": "none"}, "run_times": {"this_property": ["Our DFT code, r²SCAN single point with Bader charges (8 atoms, 512 k-points): 39 s on 4 vCPUs (AMD EPYC)."]}}